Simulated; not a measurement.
{"formula": "Li2TlSb", "space_group": "Fm-3m", "property": "orbital make-up of the electronic states", "method": {"name": "r²SCAN, with Löwdin's projections of the states", "program": "our DFT code", "known_error": "In our tests on 61 crystals, our DFT code and VASP agreed within 0.05 eV on a centre and 1 point on a share nine times in ten, but another choice of orbitals often changes a share by 10 to 60% of itself, and typically moves a centre by 0.1 eV, or by 0.3 for an early metal's d and 0.7 for a metal's p."}, "notes": ["Our DFT code projects the states on free atoms' orbitals, made orthogonal by Löwdin's method, and our own script averages over energy, so counts and shares are approximate.", "A shell's centre is the mean energy of the middle 80% of its filled states, over all its element's atoms, and its marks are the means around their 10% and 90% points. Its count includes its share of the bonds, so a formally empty shell has one too.", "Energies are from the valence-band top, and states are counted down to −17 eV. A shell may have gaps between its marks, so its centre is a mean and needn't be a level. Weight in a distant band can pull a mark far out, and the centre too.", "The shares of the highest filled and the lowest empty state are means over any states that are degenerate with them. Those within 0.3 eV can differ, since a flatter band nearby can outweigh that state.", "The rest of the states lies in shells that aren't named, such as most elements' outer s, or in no orbital, as between the atoms. Most metals' empty p shells aren't projected on, so their neighbours' counts and shares take in part of that weight.", "These states are calculated without spin–orbit coupling, which would split Sb 5p and Tl 6p, and could mix or swap the make-up of the band edges.", "The remaining notes are on the crystal's structure and ground state.", "The ground state's two gaps alone don't show whether spin–orbit coupling has inverted the bands.", "With spin–orbit coupling a gap in r²SCAN is usually too narrow, unless the bands are inverted, so it needn't be nearer the real one than the gap without."], "caution": "The crystal's structure or ground state is in some doubt; see the notes after the results.", "values": {"filled_shells": {"Tl 6s": {"electrons_per_atom": 1.8, "centre_eV": -5.91, "lower_mark_eV": -7.8, "upper_mark_eV": -1.0}, "Tl 6p": {"electrons_per_atom": 1.8, "centre_eV": null, "lower_mark_eV": null, "upper_mark_eV": -1.1}, "Sb 5s": {"electrons_per_atom": 1.7, "centre_eV": -8.81, "lower_mark_eV": -9.8, "upper_mark_eV": -5.2}, "Sb 5p": {"electrons_per_atom": 4.0, "centre_eV": -2.0, "lower_mark_eV": -4.7, "upper_mark_eV": -0.7}}, "shares_within_0.3_eV_of_the_valence_band_top_percent": {"Sb 5p": 52, "Tl 6s": 28, "Tl 6p": 9, "Sb 5s": 2, "the rest": 9}, "shares_within_0.3_eV_of_the_conduction_band_bottom_percent": {"Tl 6p": 62, "Sb 5s": 17, "Sb 5p": 6, "Tl 6s": 1, "the rest": 14}, "shares_of_the_highest_filled_state_percent": {"Sb 5p": 53, "Tl 6s": 37, "the rest": 10}, "shares_of_the_lowest_empty_state_percent": {"Tl 6p": 49, "Sb 5s": 31, "the rest": 21}}, "structure": {"cell": {"a": 7.047}, "sites": [["Li", "8c", 0.25, 0.25, 0.25], ["Tl", "4a", 0, 0, 0], ["Sb", "4b", 0.5, 0.5, 0.5]], "relaxed_in": "r²SCAN", "starting_structure": "a calculated one from the Alexandria database"}, "ground_state": {"method": "r²SCAN", "program": "our DFT code", "energy_above_hull_meV_per_atom": 39, "magnetic_order": "none"}, "notes_on_the_results": {"notes": ["Part of Tl 6p lies far down, among the s bands, which pull its lower mark down to −8.1 eV, and can pull its centre too, which comes out at −2.90 eV, so neither is given as a value.", "The remaining notes are on the crystal's structure and ground state.", "Without spin–orbit coupling, a narrow gap in r²SCAN of a compound of Sb, Te, Hg or Tl can be too wide as well as too narrow."]}, "run_times": {"this_property": ["Our DFT code, r²SCAN single point with density of states (4 atoms, 6×6×6 k-mesh, 14×14×14 k-mesh for the density of states): 11 s on 4 vCPUs (Intel Xeon)."]}}